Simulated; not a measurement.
{"formula": "Sc8C5", "space_group": "C2/m", "property": "electric field gradients and quadrupole couplings", "method": {"name": "r²SCAN", "program": "dft", "known_error": "In our tests on 74 crystals, 83 quadrupole couplings of various elements lay typically 10% from the measured ones, and within 25% four times in five, though small ones can be far off."}, "notes": ["The gradients are for atoms at rest. Vzz is the tensor's principal value of largest size. A coupling is the size of eQVzz/h, for the isotope's tabulated quadrupole moment Q (Stone, IAEA, INDC(NDS)-0833, 2021). A site's number counts its element's sites in the structure's order.", "At C1, C2 and C3, a coarser mesh of k-points may change the gradient by up to a quarter, or by 0.04 × 10²¹ V/m² where it is small."], "caution": "Some of these results are doubtful; see the notes after them.", "values": {"sites": {"Sc1": {"Vzz_1e21_V_per_m2": -3.84, "asymmetry": 0.23, "Vzz_axis": "along c (towards a neighbouring C)", "isotope": "45Sc", "quadrupole_coupling_size_MHz": 20.4, "highest_NQR_line_MHz": 4.36}, "Sc2": {"Vzz_1e21_V_per_m2": 0.84, "asymmetry": 0.93, "Vzz_axis": "along b", "isotope": "45Sc", "quadrupole_coupling_size_MHz": 4.48, "highest_NQR_line_MHz": 0.871}, "Sc3": {"Vzz_1e21_V_per_m2": -4.07, "asymmetry": 0.18, "Vzz_axis": "towards a neighbouring C", "isotope": "45Sc", "quadrupole_coupling_size_MHz": 21.6, "highest_NQR_line_MHz": 4.62}, "C1": {"Vzz_1e21_V_per_m2": -1.15, "asymmetry": 0.13}, "C2": {"Vzz_1e21_V_per_m2": 0.79, "asymmetry": 0.31}, "C3": {"Vzz_1e21_V_per_m2": 0.99, "asymmetry": 0.31}}}, "structure": {"cell": {"a": 11.131, "b": 6.609, "c": 7.956, "beta": 133.67}, "sites": [["Sc", "4i", 0.018, 0, 0.3183], ["Sc", "4i", 0.4708, 0, 0.6622], ["Sc", "8j", 0.2196, 0.2363, 0.1657], ["C", "2a", 0, 0, 0], ["C", "4h", 0, 0.255, 0.5], ["C", "4i", 0.2731, 0, 0.0027]], "relaxed_in": "r²SCAN", "starting_structure": "a calculated one from the Alexandria database"}, "ground_state": {"method": "r²SCAN", "program": "dft", "energy_above_hull_meV_per_atom": 60, "magnetic_order": "none"}, "notes_on_the_results": {"notes": ["Where the asymmetry is near 1, Vzz's sign and axis say little."]}, "run_times": {"this_property": ["r²SCAN single point with electric field gradients, 2 runs (13 atoms): 9 s (448 k-points) and 19 s (864 k-points) on 16 vCPUs (AMD EPYC)."]}}